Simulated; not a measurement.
{"formula": "SrMgGe", "space_group": "Pnma", "property": "point defect", "of": {"defect": "Li on Sr's site"}, "method": {"name": "HSE06 supercell at one k-point, with the atoms held where r²SCAN left them after a search in PBEsol, and corrected for its size", "program": "VASP 6.6.1, with our DFT code for the band gap and the permittivities, and pydefect 0.10.1 for the correction", "known_error": "Only two deep acceptors' levels were checked, which were 0.06 and 0.13 eV deeper than measured."}, "notes": ["Charges from +1 to −1 were calculated, in a supercell of 48 atoms whose images lie 11.6 Å apart. There, at one mean-value k-point, away from Γ, VASP relaxed eight defect structures with PBEsol, and then, with r²SCAN, the best at each charge that the defect held. A relaxation stops, often at its first step in the second functional, once it is predicted to gain under 4 meV more in the first or 8 meV in the second, and that gain is counted. One that runs out of steps may have up to 50 meV left. The size correction (after Kumagai and Oba) uses a static permittivity of 23 to 31 by axis, from our DFT code's perturbation theory with r²SCAN. That functional gives this crystal a direct gap of only 0.32 eV, so the permittivity is a rough one, from a coarse k-mesh that avoids the points of high symmetry.", "Only the nearest neighbours are listed, so longer bonds may be left out.", "A shallow level's depth isn't the hybrid's own, since the model takes its mass and permittivity from the study in r²SCAN.", "The remaining notes are on the crystal's structure and ground state.", "A real form can lie above another if it is made at high pressure or temperature. DFT can also misrank two forms, as r²SCAN puts rutile above anatase, and hcp Co above bcc."], "caution": "Some of these results are doubtful; see the notes after them.", "structure": {"cell": {"a": 7.842, "b": 4.605, "c": 8.567}, "sites": [["Sr", "4c", 0.0151, 0.25, 0.1834], ["Mg", "4c", 0.1413, 0.25, 0.5629], ["Ge", "4c", 0.2803, 0.25, 0.8914]], "relaxed_in": "r²SCAN", "starting_structure": "a calculated one from the Materials Project"}, "values": {"host_band_gap_eV": 0.39, "stable_charges": [0, -1], "transition_levels": [{"charges": "0/-1", "above_valence_band_eV": 0.0, "below_conduction_band_eV": 0.39, "kind": "shallow acceptor"}]}, "ground_state": {"method": "r²SCAN", "program": "our DFT code", "energy_above_hull_meV_per_atom": 11, "magnetic_order": "none"}, "notes_on_the_results": {"notes": ["VASP then ran HSE06 on two of the defect's structures and on the perfect cell, with the atoms held. Those are the states that were stable in r²SCAN or might become so, and the hybrid hasn't tested any other charge. The valence-band top is the perfect cell's highest level, moved by r²SCAN's step from its k-point to the true top, and the gap of 0.4 eV is HSE06's by our DFT code.", "As the Fermi level rises through the gap, the defect's charge goes from 0 to −1. (0/−1) is shallow: no deeper state of its hole was found, and a hydrogen-like model with a calculated band mass of 0.42 free-electron masses binds it by under 0.01 eV. No positive state was found to be stable in the gap.", "Counting from the valence-band top, the study from r²SCAN's energies, in the same gap, has (0/−1) shallow, under 0.01 eV from the valence-band top by a hydrogen-like model.", "At a charge of −1, it has 5 Ge at 2.99 to 3.50 Å, 6 Mg at 3.31 to 3.64 Å and 2 Sr at 3.73 Å, where Sr had 5 Ge at 3.25 to 3.33 Å, 6 Mg at 3.40 to 3.69 Å and 2 Sr at 3.90 Å, and lies 0.3 Å off the site.", "In HSE06 some of the charge is in a band at a charge of 0, so that state is left out.", "These further numbers aren't settled. A state at a charge of 0 isn't counted, since some of the charge is in a band. If it is counted, then by HSE06's own states, at 0 and −1, (0/−1) lies 0.05 eV inside the valence band. The energy of so spread a hole depends on the cell. At its one k-point, the perfect crystal's highest filled level lies 0.29 eV below the valence-band top, and the hole gains up to 0.11 eV by exchange with itself.", "The remaining notes are on the crystal's structure and ground state.", "The crystal lies 11 meV per atom above another structure of this formula, one built by analogy with a form of BaMgGe, in space group P4/nmm.", "In r²SCAN, a gap as narrow as this crystal's is often half the real one, or less."]}, "run_times": {"this_property": ["Our DFT code, r²SCAN single point (12 atoms, 45 k-points): 9 s on 4 vCPUs (AMD EPYC).", "Our DFT code, HSE06 single point with band energies (12 atoms, 54 k-points, bands at 4 k-points): 85 s on 16 vCPUs (AMD EPYC).", "Our DFT code, r²SCAN single point with band energies (12 atoms, 72 k-points, bands at 4 k-points): 10 s on 4 vCPUs (AMD EPYC).", "Our DFT code, r²SCAN DFPT permittivity and Born charges with their ground state (12 atoms, 45 k-points): 1.7 min on 16 vCPUs (AMD EPYC).", "Our DFT code, r²SCAN DFPT Γ-point phonons with their ground state (12 atoms, 45 k-points): 11 min on 16 vCPUs (AMD EPYC).", "pydefect, finite-size charge corrections, 8 runs: 2 to 4 s each on 4 vCPUs, summing to 24 s.", "Its runs, timed or not, include those on the perfect crystal, and the semilocal search for the defect's structures."]}}